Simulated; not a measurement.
{"formula": "C5H12ClN", "space_group": "P2_1/c", "property": "spin–orbit splittings at the band edges", "method": {"name": "r²SCAN with spin–orbit coupling", "program": "dft", "known_error": "In our tests on 11 semiconductors with no atom heavier than tellurium, r²SCAN's split-off energies were typically 5% under the measured ones (in Carrier and Wei, arXiv:cond-mat/0403409), while its gaps are usually too narrow, and its spin splittings have had only one test against measurement (Sakano et al., arXiv:1205.3005)."}, "notes": ["The bands, and so the gap, were made self-consistent with spin–orbit coupling, with no atom moved.", "The crystal has an inversion, which with time reversal keeps every level twofold, so no band's spins are split.", "Coordinates of k are in the reciprocal axes of the conventional cell.", "The remaining notes are on the crystal's structure and ground state.", "In a crystal of molecules, the gap in r²SCAN+rVV10 was typically 35 to 45% narrower than by G₀W₀ in our tests."], "values": {"r²SCAN_gap_without_the_coupling_eV": 4.99, "r²SCAN_gap_with_the_coupling_eV": 4.99, "valence_top_at": "zone-boundary point k = (0.5, 0.5, 0)", "conduction_bottom_at": "zone-boundary point k = (0.5, 0.5, 0)", "valence_spin_splitting_meV": 0, "valence_spin_splitting_coefficient_α_eV_Å": 0, "conduction_spin_splitting_meV": 0, "conduction_spin_splitting_coefficient_α_eV_Å": 0}, "structure": {"cell": {"a": 13.556, "b": 5.845, "c": 8.433, "beta": 98.5}, "sites": [["C", "4e", 0.0795, 0.1128, 0.328], ["C", "4e", 0.165, 0.0916, 0.2351], ["C", "4e", 0.164, 0.621, 0.6361], ["C", "4e", 0.2345, 0.2445, 0.7435], ["C", "4e", 0.3235, 0.2423, 0.6591], ["H", "4e", 0.0081, 0.1084, 0.248], ["H", "4e", 0.0786, -0.0314, 0.4106], ["H", "4e", 0.0834, 0.2297, 0.8979], ["H", "4e", 0.0968, 0.624, 0.5459], ["H", "4e", 0.1591, 0.7715, 0.7117], ["H", "4e", 0.2276, 0.0971, 0.8198], ["H", "4e", 0.2292, 0.6425, 0.5759], ["H", "4e", 0.3256, 0.1123, 0.079], ["H", "4e", 0.3279, 0.0837, 0.5916], ["H", "4e", 0.4182, 0.0986, 0.3455], ["H", "4e", 0.4224, 0.1119, 0.8522], ["H", "4e", 0.4796, 0.2456, 0.2196], ["N", "4e", 0.4171, 0.2465, 0.2778], ["Cl", "4e", 0.4035, 0.7441, 0.4263]], "relaxed_in": "r²SCAN+rVV10", "starting_structure": "a measured one from the Crystallography Open Database"}, "ground_state": {"method": "r²SCAN+rVV10", "program": "dft", "energy_above_hull_meV_per_atom": 97, "magnetic_order": "none"}, "notes_on_the_results": {"notes": ["Without the coupling, neither edge is a threefold level that lies clear of the other bands, so no split-off energy is given.", "The remaining notes are on the crystal's structure and ground state.", "Its volume ends 10% smaller than in the measured structure from which it began. The calculation leaves out thermal and zero-point expansion."]}, "run_times": {"this_property": ["r²SCAN single point, 2 runs (76 atoms): 10 s (18 k-points) and 26 s (72 k-points) on 16 vCPUs (Intel Xeon).", "r²SCAN single point with band energies, 2 runs (76 atoms, 18 k-points): 9 s (bands at 5 k-points) and 18 s (bands at 43 k-points) on 16 vCPUs (Intel Xeon).", "r²SCAN+SOC single point with band energies (76 atoms, 18 k-points, with a search for the band edges over many further k-points): 35 s on 16 vCPUs (Intel Xeon).", "Together these used 26 vCPU-minutes."]}}